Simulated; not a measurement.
{"formula": "Cr4AlB6", "space_group": "Cmmm", "property": "phonon spectrum", "method": {"name": "harmonic phonons by finite displacements in r²SCAN", "program": "The DFT code for the forces and phonopy 4.13 for the interpolation, with our own scripts for the force constants and sums", "known_error": "In our tests on crystals that r²SCAN makes magnetic metals, the highest optical frequency at Γ, without any longitudinal shift, was typically 4% from the measured one and at worst 19% (12 crystals), but it gave a stable ferromagnet (hcp Co) a large imaginary mode in two programs."}, "notes": ["The force constants are from frozen waves at 21 distinct wavevectors, on a superlattice that is at least 11 Å across.", "The electrons are smeared by 0.15 eV, which weakens any anomaly that comes from the Fermi surface.", "The sums over the modes are given whether or not the crystal survives to each temperature, and leave out anharmonicity, thermal expansion, the electrons' part and the spins' part.", "The forces are those of its calculated ferrimagnetic order at 0 K.", "The k-points can move a metal's low modes far: in our tests a denser mesh raised one by half in one metal, and made a large imaginary one real in another.", "An instability that the Fermi surface causes between the calculated wavevectors could be missed, as could a weak one to a uniform strain.", "The Debye temperature is that of a Debye spectrum with the same mean frequency, and can lie far from the usual one, which rests on the sound waves.", "The dispersion's lines are in the reciprocal axes of the conventional cell, and run from Γ up to the wave that doubles the primitive cell.", "Wavevectors q are in the reciprocal axes of the conventional cell. After ≡ comes the shortest equivalent one.", "The remaining notes are on the crystal's structure and ground state.", "r²SCAN can give a metal moments that are too large, or that the real one lacks, and can choose the wrong order."], "values": {"has_imaginary_modes": false, "highest_frequency_cm-1": 959, "optical_frequencies_at_gamma_cm-1": [150, 159, 187, 203, 229, 258, 272, 274, 281, 282, 312, 390, 454, 475, 490, 499, 506, 508, 522, 524, 565, 566, 599, 694, 759, 889, 896, 897, 927, 954], "frequencies_at_zone_boundary_cm-1": {"q = (1, 0, 0) ≡ (0, 1, 0)": [81, 84, 94, 107, 133, 164, 226, 233, 240, 248, 286, 287, 292, 299, 395, 454, 475, 489, 499, 506, 508, 514, 523, 565, 567, 632, 670, 761, 891, 896, 897, 926, 955], "q = (1, 0, 1/2) ≡ (0, 1, 1/2)": [221, 233, 244, 246, 248, 248, 290, 290, 295, 300, 302, 334, 341, 346, 366, 433, 462, 471, 484, 507, 547, 585, 593, 601, 612, 621, 646, 760, 882, 894, 895, 915, 948], "q = (0, 0, 1/2)": [225, 230, 240, 246, 250, 255, 282, 288, 292, 304, 307, 335, 341, 349, 351, 433, 462, 484, 501, 507, 547, 551, 593, 600, 612, 620, 661, 759, 881, 894, 894, 915, 948], "q = (1/2, 1/2, 0)": [234, 234, 249, 249, 249, 264, 264, 275, 296, 303, 308, 322, 333, 342, 364, 484, 484, 521, 522, 523, 538, 559, 565, 568, 585, 752, 753, 836, 838, 885, 888, 944, 946], "q = (1/2, 1/2, 1/2)": [249, 251, 256, 265, 266, 274, 295, 296, 312, 314, 325, 328, 357, 358, 361, 508, 519, 533, 533, 551, 562, 563, 571, 618, 618, 736, 737, 829, 830, 864, 864, 927, 927]}, "dispersion_cm-1": {"(ζ, 0, 0)": {"ζ = 0": [0, 0, 0, 150, 159, 187, 203, 229, 258, 272, 274, 281, 282, 312, 390, 454, 475, 490, 499, 506, 508, 522, 524, 565, 566, 599, 694, 759, 889, 896, 897, 927, 954], "ζ = 1/2": [234, 234, 249, 249, 249, 264, 264, 275, 296, 303, 308, 322, 333, 342, 364, 484, 484, 521, 522, 523, 537, 560, 565, 568, 585, 752, 753, 836, 838, 886, 888, 944, 946], "ζ = 1": [81, 84, 94, 107, 133, 164, 226, 233, 240, 248, 286, 287, 292, 299, 395, 454, 475, 489, 499, 506, 508, 514, 523, 565, 567, 632, 670, 761, 891, 896, 897, 926, 955]}, "(0, ζ, 0)": {"ζ = 0": [0, 0, 0, 150, 159, 187, 203, 229, 258, 272, 274, 281, 282, 312, 390, 454, 475, 490, 499, 506, 508, 522, 524, 565, 566, 599, 694, 759, 889, 896, 897, 927, 954], "ζ = 1/2": [45, 46, 76, 127, 137, 205, 205, 220, 249, 263, 283, 284, 285, 307, 393, 454, 475, 490, 499, 506, 508, 518, 522, 565, 567, 614, 684, 760, 890, 896, 897, 926, 955], "ζ = 1": [81, 84, 94, 107, 133, 164, 226, 233, 240, 248, 286, 287, 292, 299, 395, 454, 475, 489, 499, 506, 508, 514, 523, 565, 567, 632, 670, 761, 891, 896, 897, 926, 955]}, "(0, 0, ζ)": {"ζ = 0": [0, 0, 0, 150, 159, 187, 203, 229, 258, 272, 274, 281, 282, 312, 390, 454, 475, 490, 499, 506, 508, 522, 524, 565, 566, 599, 694, 759, 889, 896, 897, 927, 954], "ζ = 1/4": [152, 157, 196, 210, 227, 228, 230, 256, 280, 286, 287, 297, 301, 330, 378, 458, 479, 481, 495, 507, 534, 547, 557, 579, 597, 604, 676, 759, 886, 896, 896, 921, 953], "ζ = 1/2": [225, 230, 240, 246, 250, 255, 282, 288, 292, 304, 307, 335, 341, 349, 351, 433, 462, 484, 501, 507, 547, 551, 593, 600, 612, 620, 661, 759, 881, 894, 894, 915, 948]}}, "density_of_states": {"bin_width_cm-1": 50, "percent_of_modes": [0, 0, 1, 3, 10, 17, 11, 4, 0, 5, 13, 10, 4, 2, 2, 3, 2, 5, 7, 1]}, "mean_frequency_cm-1": 489, "mean_frequency_by_element_cm-1": {"Cr": 283, "Al": 313, "B": 656}, "debye_temperature_of_the_mean_frequency_K": 938, "widest_gap_cm-1": 38, "branch_groups": [{"branches": 15, "range_cm-1": [0, 395], "kinetic_energy_percent": {"Cr": 76, "Al": 19}}, {"branches": 18, "range_cm-1": [433, 959], "kinetic_energy_percent": {"B": 96}}], "zero_point_energy_meV_per_atom": 91.0, "vibrational_free_energy_meV_per_atom": {"50 K": 91, "100 K": 91, "200 K": 87, "298 K": 77, "600 K": 17, "1000 K": -116}, "vibrational_entropy_J_per_K_mol_atoms": {"50 K": 0.1, "100 K": 1.4, "200 K": 6.6, "298 K": 12.1, "600 K": 25.6, "1000 K": 37.3}, "isochoric_heat_capacity_J_per_K_mol_atoms": {"50 K": 0.5, "100 K": 4.0, "200 K": 11.3, "298 K": 16.1, "600 K": 21.9, "1000 K": 23.7}, "isochoric_specific_heat_at_298_K_J_per_g_K": 0.59, "mean_on_site_force_constant_N_per_m": {"Cr": 265, "Al": 170, "B": 295}, "rms_displacement_along_one_axis_at_298_K_Å": {"Cr": 0.05, "Al": 0.063, "B": 0.059}, "rms_displacement_along_one_axis_at_0_K_Å": {"Cr": 0.035, "Al": 0.047, "B": 0.051}, "rms_displacement_by_axis_at_298_K_Å": {"Cr": {"a": 0.05, "b": 0.051, "c": 0.049}, "Al": {"a": 0.067, "b": 0.052, "c": 0.069}, "B": {"a": 0.055, "b": 0.057, "c": 0.064}}}, "structure": {"cell": {"a": 2.949, "b": 21.139, "c": 2.996}, "sites": [["Cr", "4i", 0, 0.0764, 0], ["Cr", "4i", 0, 0.3123, 0], ["Al", "2c", 0.5, 0, 0.5], ["B", "4j", 0, 0.1484, 0.5], ["B", "4j", 0, 0.2298, 0.5], ["B", "4j", 0, 0.3951, 0.5]], "relaxed_in": "r²SCAN", "starting_structure": "a calculated one from the Materials Cloud three-dimensional crystals database, as copied in the data set Massive Atomic Diversity"}, "ground_state": {"method": "r²SCAN", "program": "dft", "energy_above_hull_meV_per_atom": 0, "magnetic_order": "ferrimagnetic"}, "notes_on_the_results": {"notes": ["The zone's boundary is listed only where a wave doubles the cell. The softest mode there has 75% of its kinetic energy on Cr and 25% on B, and moves the atoms mostly along a."]}, "run_times": {"this_property": ["r²SCAN single point, 192 runs (spin-polarised): from 21 s (11 atoms, 1,280 k-points) to 7.1 min (44 atoms, 320 k-points) on 16 vCPUs (AMD EPYC), summing to 13 h.", "phonopy, phonon spectrum and thermal properties from given force constants (11 atoms): 3 s on 4 vCPUs (AMD EPYC).", "phonopy, phonon density of states from given force constants (11 atoms): 2 s on 4 vCPUs (AMD EPYC).", "phonopy, phonon dispersion from given force constants (11 atoms): 2 s on 4 vCPUs (AMD EPYC).", "Together these used 203 vCPU-hours."]}}